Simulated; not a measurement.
{"formula": "KTl2UBr6", "space_group": "R3", "property": "magnetic ground state among collinear orders", "method": {"name": "r²SCAN+U (U = 1 eV on uranium)", "program": "dft", "known_error": "On oxides and halides of Ce and uranium we have tested it on only two measured magnets, which are too few to give its error."}, "notes": ["The moments are spins alone, and a site's is that within a sphere whose radius is about 0.4 of its atom's shortest bond.", "The values with spin–orbit coupling rest on a further run, with no atom moved and the spins started along c. All the others leave it out. A small change in an actinide's spin doesn't show that the coupling matters little.", "The moments on uranium are the spins alone, without the orbital moment, which opposes the spin and is usually as large or larger. The real moments on uranium, and their order, may be quite different, or they may vanish.", "In our tests on UO₂, CeO₂ and CeF₃, the gap in r²SCAN+U was about 1 to 3 eV too narrow (against the measured gaps in Chen and Kaltsoyannis, J. Phys. Chem. C 126, 11426, 2022; Lukens et al., Chemical Science, 2023; and Itoh et al., Journal of Luminescence, 2009).", "With spin–orbit coupling a gap in r²SCAN+U is usually too narrow, so it needn't be nearer the real one than the gap without."], "caution": "Some of these results are doubtful; see the notes after them.", "values": {"magnetic_order": "ferromagnetic", "kind_of_order_is_decided_in_this_method": false, "net_moment_μB_per_formula_unit": 3.0, "magnetisation_T": 0.087, "site_moments_μB": {"U": 2.79}, "with_spin_orbit": {"sizes_of_spin_moments_μB": {"U": 2.68}, "net_spin_moment_μB_per_formula_unit": 2.9}, "without_it_on_the_same_k_points": {"sizes_of_spin_moments_μB": {"U": 2.79}, "net_spin_moment_μB_per_formula_unit": 3.0}, "list_of_orders": [{"order": "parallel spins", "energy_meV_per_magnetic_atom": 0}, {"order": "spins opposed in 2/3 of the U–U pairs at 8.22 Å and 1/3 at 8.35 Å", "energy_meV_per_magnetic_atom": 0.1}, {"order": "spins opposed in none of the U–U pairs at 8.22 Å and all at 8.35 Å", "energy_meV_per_magnetic_atom": 0.1}, {"order": "spins opposed in 2/3 of the U–U pairs at 8.22 Å and 2/3 at 8.35 Å", "energy_meV_per_magnetic_atom": 0.1}]}, "structure": {"cell": {"a": 8.217, "c": 20.606}, "sites": [["K", "3a", 0, 0, 0], ["Tl", "3a", 0, 0, 0.2087], ["Tl", "3a", 0, 0, 0.7178], ["U", "3a", 0, 0, 0.508], ["Br", "9b", 0.0192, 0.7329, 0.5981], ["Br", "9b", 0.0613, 0.3385, 0.101]], "relaxed_in": "r²SCAN+U (U = 1 eV on uranium)", "starting_structure": "a calculated one from the Alexandria database"}, "ground_state": {"method": "r²SCAN+U", "program": "dft", "energy_above_hull_meV_per_atom": 35}, "notes_on_the_results": {"notes": ["By their coarse meshes of k-points, the list's energies can be several meV off.", "The magnetic order is undecided, since the lowest states are too close to rank with confidence. One of them has opposed spins and no net moment, and the values are for another. The spins lie 8.2 Å or more apart and hardly couple, so they would be paramagnetic at all but the lowest temperatures.", "This is the lowest state found from five collinear starts. The list's distances and energies, per U, are from rougher runs with fewer k-points, on the structure relaxed from parallel spins. With the full k-points, and relaxed only where that promised a gain, the best other state lies 0.1 meV per U higher. The gap depends on the order: in r²SCAN+U and on the same k-points, another state, with opposed spins and no net moment, has a gap that is 0.08 eV wider. The list leaves out the state without moments, which lies at +2697.", "The electrons with a U may settle in several states, and this is the lowest that a search found in this cell."]}}